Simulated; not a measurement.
{"formula": "MgMn3Ru3P4", "space_group": "P-6m2", "property": "Bader charges", "method": {"name": "r²SCAN, with Bader's analysis of the density", "program": "our DFT code", "known_error": "In our tests on over 100 crystals, our DFT code's and VASP's mean charges of an element differed by 0.01 e in the median, and by about 0.3 e at most, in perchlorates, where our DFT code's match a calculation with all the electrons."}, "notes": ["Sites are numbered by element in the order of the structure's list, and are given only where an element's atoms differ by 0.05 e or more.", "A Bader charge is not an oxidation state: in a salt it's usually smaller, and in an alloy it also counts how the atoms share the space.", "Our own script averages the atoms' charges, and gives any maximum of the density on a bond between two like atoms of a non-metal or metalloid to those atoms.", "Electrons between the atoms, as in an electride, count as an atom's unless the density has a maximum there.", "The remaining notes are on the crystal's structure and ground state.", "r²SCAN can give a metal moments that are too large, or that the real one lacks, and can choose the wrong order."], "values": {"mean_charges_e": {"Mg": 1.67, "Mn": 0.81, "Ru": -0.29, "P": -0.81}, "charges_of_unlike_sites_e": {"P1": -0.43, "P2": -0.93}, "mean_basin_volumes_Å3": {"Mg": 5.5, "Mn": 10.1, "Ru": 16.3, "P": 16.0}}, "structure": {"cell": {"a": 7.162, "c": 3.35}, "sites": [["Mg", "1a", 0, 0, 0], ["Mn", "3j", 0.5428, 0.4572, 0], ["Ru", "3k", 0.1986, 0.8014, 0.5], ["P", "1c", "1/3", "2/3", 0], ["P", "3k", 0.8237, 0.1763, 0.5]], "relaxed_in": "r²SCAN", "starting_structure": "a calculated one from the Open Quantum Materials Database"}, "ground_state": {"method": "r²SCAN", "program": "our DFT code", "energy_above_hull_meV_per_atom": 21, "magnetic_order": "antiferromagnetic"}, "run_times": {"this_property": ["Our DFT code, r²SCAN single point with Bader charges (22 atoms, 392 k-points, spin-polarised): 56 s on 16 vCPUs (AMD EPYC)."]}}